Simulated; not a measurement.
{"formula": "Li2CoI4", "space_group": "I-42m", "property": "orbital make-up of the electronic states", "method": {"name": "r²SCAN+U+rVV10 (U = 2.3 eV on Co), with Löwdin's projections of the states", "program": "our DFT code", "known_error": "In our tests on eleven compounds of Cr to Ni, VASP's U, which acts on other orbitals than our DFT code's, gave the d states 1 to 9 points more of the valence edge, in one made the lowest empty state another band's, and moved the d states' centre up by up to 0.4 eV and the anion's p down by up to 0.6 in the five where those were compared, while another choice of orbitals often changes a share by 10 to 60% of itself."}, "notes": ["Our DFT code projects the states on free atoms' orbitals, made orthogonal by Löwdin's method, and our own script averages over energy, so counts and shares are approximate.", "A shell's centre is the mean energy of the middle 80% of its filled states, over all its element's atoms, and its marks are the means around their 10% and 90% points. Its count includes its share of the bonds, so a formally empty shell has one too.", "Energies are from the valence-band top, and states are counted down to −12 eV, or −17 for I 5p. A shell may have gaps between its marks, so its centre is a mean and needn't be a level. Weight in a distant band can pull a mark far out, and the centre too.", "The U lowers the filled states of the shell that it acts on and raises the empty ones, so these figures depend on its size.", "The shares of the highest filled and the lowest empty state are means over any states that are degenerate with them. Those within 0.3 eV can differ, since a flatter band nearby can outweigh that state.", "The rest of the states lies in shells that aren't named, such as most elements' outer s, or in no orbital, as between the atoms. Most metals' empty p shells aren't projected on, so their neighbours' counts and shares take in part of that weight.", "These states are calculated without spin–orbit coupling, which would split I 5p.", "The remaining notes are on the crystal's structure and ground state.", "In our tests on five chlorides and bromides, the gap in r²SCAN with a U was up to 1.5 eV too narrow.", "With spin–orbit coupling a gap in r²SCAN+U+rVV10 is usually too narrow, so it needn't be nearer the real one than the gap without.", "r²SCAN+U+rVV10 can choose the wrong magnetic order, or give one to a crystal that really has none."], "caution": "The crystal's structure or ground state is in some doubt; see the notes after the results.", "values": {"filled_shells": {"Co 3d": {"electrons_per_atom": 7.4, "centre_eV": -3.59, "lower_mark_eV": -4.9, "upper_mark_eV": -1.2}, "I 5p": {"electrons_per_atom": 5.6, "centre_eV": -1.3, "lower_mark_eV": -2.8, "upper_mark_eV": -0.3}}, "shares_within_0.3_eV_of_the_valence_band_top_percent": {"I 5p": 93, "Co 3d": 6, "the rest": 1}, "shares_within_0.3_eV_of_the_conduction_band_bottom_percent": {"Co 3d": 83, "I 5p": 11, "the rest": 5}, "shares_of_the_highest_filled_state_percent": {"I 5p": 94, "Co 3d": 5, "the rest": 1}, "shares_of_the_lowest_empty_state_percent": {"Co 3d": 82, "I 5p": 10, "the rest": 7}}, "structure": {"cell": {"a": 6.324, "c": 11.989}, "sites": [["Li", "4d", 0, 0.5, 0.25], ["Co", "2a", 0, 0, 0], ["I", "8i", 0.2466, 0.2466, 0.1179]], "relaxed_in": "r²SCAN+U+rVV10 (U = 2.3 eV on Co)", "starting_structure": "a calculated one, made by putting other elements into a structure from the Materials Project or the Crystallography Open Database and relaxing it with the learned potential PET-OMat"}, "ground_state": {"method": "r²SCAN+U+rVV10", "program": "our DFT code", "energy_above_hull_meV_per_atom": 12, "magnetic_order": "antiferromagnetic"}, "notes_on_the_results": {"notes": ["The remaining notes are on the crystal's structure and ground state.", "The electrons with a U may settle in several states, and this is the lowest that a search found in this cell."]}, "run_times": {"this_property": ["Our DFT code, r²SCAN+U+rVV10 single point with density of states (14 atoms, 5×5×5 k-mesh, 10×10×10 k-mesh for the density of states, spin-polarised): 2.2 min on 16 vCPUs (AMD EPYC)."]}}